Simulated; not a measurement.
{"material": "amorphous SiO₂/largely crystalline HfO₂ with an oxide layer of Sr, at 3.6×10¹⁴ cations/cm²", "family": "thinner and thicker dipole layers between amorphous silica and largely crystalline hafnia", "design": {"dopant": "Sr", "codopant": null, "share": 50, "cations": 4}, "added_cations_1e14_per_cm2": {"Sr": 3.63}, "method": "Learned potentials made this structure. NEP89 quenched the two films, and PET-MAD relaxed them, and then, with every mass set to 25 u, melted the middle of the stack at 5000 K, held it at 3200 K for 4.5 ps, cooled it to 1400 K in 9 ps and then to 100 K, and relaxed it. r²SCAN at 500 eV (PAW, Γ point, dipole correction) then relaxed it for up to 12 steps, towards 0.12 eV/Å. Atoms tagged 0 stayed where the potentials put them, and those tagged 2 moved as one body. The undoped stacks' and crystalline oxides' values were calculated beforehand in the DFT code, with the same PAW files. A threshold shift is the vacuum step of a blank, which is the same stack with a layer of HfO₂, less this stack's. The blank's layer has as many cations as this one. What HSE06 adds to the blank is taken from a blank with eight. No cell was tested for whether bonds still join the silica to the hafnia.", "check_against_measurements": "At this dose the method failed its check. With La, Al and Y, mean shifts from the blank were 0.165 V off, where predicting no shift gives 0.166, though the three came out in the measured order. From the stack with no layer, which wasn't the check's zero, they were 0.05 V off. The measured values were interpolated or scaled from other doses, and the other elements and quantities are unchecked at this one. Measured with Sr alone, in other stacks: the most negative of five caps of unknown dose (Kirsch et al., Applied Physics Letters, 2008), whose shifts were 0.25 to 0.6 V in size (Sivasubramani et al., VLSI Symposium 2007).", "limits": "There is no silicon channel, gate metal or fixed charge, and the layer was put at the interface by hand. The potentials have no explicit long-range electrostatics. PET-MAD's energies favour large dipoles more than r²SCAN's do, so it probably exaggerates differences between layers. The slab's free faces can set its gap. The melt's height is fixed by an assumed volume for each oxide, which the added thickness mostly repeats.", "note": "This is one small glass. Its step scatters from glass to glass by 0.6 to 1.2 V, depending on the layer, so only the mean of many is a prediction. A state's shares are as the DFT code divides it among the atoms, and another division would give other shares.", "zero_of_the_shifts": "The blank only adds HfO₂ to HfO₂, which should shift nothing, yet its vacuum step lies 0.21 ± 0.05 V from that of the stack with no layer, for an unknown cause. So the zero of these shifts is unsure by about that much, and those from the blank were mostly more negative than the measured ones.", "threshold_shift_of_all_cells_V": {"mean": -0.639, "standard_error": 0.076, "cells": 128, "mean_from_the_stack_with_no_layer": -0.425}, "r2SCAN": {"vacuum_step_hafnia_less_silica_eV": -0.142, "slab_gap_eV": 4.045, "highest_filled_state_shares": {"O": 0.95, "Si": 0.0, "Hf": 0.05, "Sr": 0.0}, "lowest_empty_state_shares": {"O": 0.7, "Si": 0.2, "Hf": 0.05, "Sr": 0.06}, "threshold_shift_V": -0.94, "largest_force_left_eV_per_angstrom": 0.115, "dopants": {"Sr": {"effective_coordination_number": 5.05, "oxygen_bond_angstrom": 2.525, "share_of_its_oxygens_on_Si": 0.65, "share_of_its_oxygens_on_Hf": 0.65}}, "Si_O_Si_bridges": 44, "oxygens_on_one_Si": 9, "O_O_bonds": 0}, "structure_from_the_learned_potentials": {"cell_angstrom": [10.5, 10.5, 28.0], "elements": "O O Si Si Si Si O Si O O O Si O O O O O O O O Si Si Si Si O O O O O O O Si O O O O O O Si O Si O O O Si Si Si Si O O Si Si Si O O O Si O O O O O O Si Si Si O O O O O O Hf O O O Hf O Hf O O Hf Hf O Hf O O O O Hf O Hf Hf O O O O O O O O O O O O O O O O Hf O O Hf Hf O Hf O O O O Hf Hf Hf O Hf Hf Hf Hf O O O O O O Hf O O O O Hf Hf O O Hf O Sr O Sr O O Sr Sr", "tags": "01000011111001110101001001000010001001101101101111101111101100010011000011211122222122212221112211222121211111121222211212121221121122211211212111111111", "positions_angstrom": [[1.488, 1.186, 7.055], [3.533, 1.506, 9.905], [5.208, 3.607, 6.399], [2.001, 6.512, 8.62], [0.108, 1.765, 7.749], [2.524, 10.424, 6.829], [9.394, 3.111, 11.307], [8.347, 0.423, 11.853], [3.879, 3.283, 11.852], [3.341, 0.64, 12.327], [7.523, 1.503, 10.958], [10.142, 4.735, 8.049], [2.964, 9.984, 8.348], [10.18, 8.653, 10.007], [4.605, 9.69, 10.469], [8.277, 0.488, 13.434], [0.076, 7.246, 5.255], [10.232, 6.259, 11.065], [6.92, 10.474, 6.268], [5.632, 9.926, 12.956], [5.449, 0.636, 6.601], [6.545, 5.991, 6.541], [4.264, 4.869, 11.763], [3.738, 6.014, 6.264], [5.057, 3.62, 8.015], [6.661, 3.712, 10.006], [7.717, 6.801, 5.785], [5.443, 2.107, 5.922], [2.614, 6.814, 5.431], [1.752, 9.341, 5.897], [1.988, 7.298, 10.018], [5.653, 4.68, 9.079], [9.348, 0.839, 7.24], [1.266, 7.563, 7.624], [7.473, 6.324, 16.714], [9.539, 5.99, 7.229], [3.376, 6.123, 7.849], [3.758, 8.311, 12.502], [8.801, 5.748, 10.498], [9.103, 8.836, 6.37], [4.318, 9.847, 12.098], [0.234, 1.792, 9.332], [10.342, 3.314, 7.269], [9.97, 0.582, 11.514], [7.652, 3.178, 11.262], [9.23, 7.217, 6.185], [3.05, 1.962, 11.387], [7.33, 7.437, 15.465], [4.669, 5.301, 10.211], [9.081, 4.719, 9.276], [10.494, 1.989, 10.914], [4.172, 0.146, 9.226], [2.618, 7.153, 12.731], [7.921, 5.076, 11.654], [8.033, 7.17, 10.034], [1.182, 7.894, 12.325], [0.603, 7.588, 10.822], [7.96, 9.428, 8.465], [1.468, 2.324, 11.536], [7.96, 9.437, 11.173], [6.523, 4.466, 5.973], [3.907, 4.44, 5.836], [3.986, 0.092, 6.082], [8.543, 8.727, 9.825], [1.427, 7.761, 6.007], [8.323, 10.082, 7.038], [5.369, 5.357, 12.835], [2.916, 5.772, 11.956], [5.176, 6.732, 6.074], [1.083, 5.178, 8.66], [6.45, 5.825, 8.191], [5.37, 0.556, 8.221], [5.948, 3.9, 17.578], [8.392, 8.588, 15.786], [7.386, 4.341, 20.922], [0.29, 8.76, 17.09], [7.28, 7.06, 18.701], [3.442, 6.35, 16.898], [7.386, 8.122, 22.301], [0.391, 6.875, 20.72], [3.886, 4.347, 20.932], [5.636, 5.457, 21.206], [3.884, 8.125, 22.307], [2.003, 0.572, 19.057], [5.636, 0.213, 21.214], [0.386, 4.346, 20.932], [9.136, 1.576, 22.694], [5.726, 5.498, 18.933], [2.135, 1.581, 22.701], [3.886, 2.877, 22.325], [5.636, 1.578, 22.692], [0.247, 7.332, 18.595], [9.193, 4.766, 16.986], [2.068, 8.374, 18.814], [2.136, 9.273, 22.738], [2.136, 4.025, 22.745], [0.242, 3.459, 17.189], [9.333, 0.557, 19.045], [9.132, 4.021, 22.743], [0.389, 9.6, 20.922], [3.878, 1.628, 20.738], [6.1, 3.812, 15.521], [2.134, 6.83, 22.685], [3.299, 0.986, 16.868], [7.384, 1.623, 20.736], [5.575, 2.213, 18.469], [0.359, 0.73, 16.885], [2.285, 9.129, 15.309], [8.859, 4.263, 15.046], [7.085, 4.606, 14.029], [3.943, 8.861, 17.228], [3.874, 6.876, 20.721], [9.118, 10.011, 17.302], [0.388, 8.123, 22.306], [5.638, 9.269, 22.733], [2.136, 0.219, 21.219], [7.386, 9.596, 20.915], [8.85, 8.344, 18.623], [5.781, 7.872, 15.202], [3.884, 9.6, 20.922], [3.786, 7.803, 15.544], [0.386, 2.876, 22.326], [2.121, 9.872, 17.218], [9.137, 6.826, 22.673], [0.388, 1.835, 18.609], [9.136, 5.457, 21.205], [2.136, 5.463, 21.21], [3.834, 7.375, 18.656], [5.711, 8.158, 18.864], [5.639, 4.023, 22.744], [7.896, 3.643, 17.816], [2.111, 5.838, 19.102], [5.634, 6.829, 22.672], [0.388, 1.628, 20.739], [7.386, 2.874, 22.322], [1.969, 3.164, 18.946], [8.124, 0.808, 16.258], [9.135, 9.266, 22.731], [3.801, 3.74, 17.313], [3.616, 2.007, 18.484], [9.137, 0.213, 21.215], [7.731, 6.642, 14.095], [7.384, 6.87, 20.718], [2.045, 4.669, 17.544], [0.453, 6.081, 16.934], [9.732, 1.889, 14.906], [7.09, 3.056, 12.831], [0.23, 7.736, 14.912], [9.2, 5.793, 18.964], [2.524, 6.748, 14.275], [6.289, 1.002, 14.723], [6.434, 7.609, 12.252]]}, "structure_after_r2SCAN": {"cell_angstrom": [10.5, 10.5, 28.0], "elements": "O O Si Si Si Si O Si O O O Si O O O O O O O O Si Si Si Si O O O O O O O Si O O O O O O Si O Si O O O Si Si Si Si O O Si Si Si O O O Si O O O O O O Si Si Si O O O O O O Hf O O O Hf O Hf O O Hf Hf O Hf O O O O Hf O Hf Hf O O O O O O O O O O O O O O O O Hf O O Hf Hf O Hf O O O O Hf Hf Hf O Hf Hf Hf Hf O O O O O O Hf O O O O Hf Hf O O Hf O Sr O Sr O O Sr Sr", "tags": "01000011111001110101001001000010001001101101101111101111101100010011000011211122222122212221112211222121211111121222211212121221121122211211212111111111", "positions_angstrom": [[1.488, 1.186, 7.055], [3.551, 1.53, 9.882], [5.208, 3.607, 6.399], [2.001, 6.512, 8.62], [0.108, 1.765, 7.749], [2.524, 10.424, 6.829], [9.391, 3.149, 11.339], [8.338, 0.481, 11.841], [3.834, 3.373, 11.807], [3.276, 0.732, 12.303], [7.501, 1.582, 10.98], [10.142, 4.735, 8.049], [2.964, 9.984, 8.348], [10.172, 8.698, 9.93], [4.54, 9.684, 10.477], [8.274, 0.565, 13.41], [0.076, 7.246, 5.255], [10.24, 6.304, 10.987], [6.92, 10.474, 6.268], [5.587, 10.047, 12.883], [5.449, 0.636, 6.601], [6.545, 5.991, 6.541], [4.192, 4.966, 11.701], [3.738, 6.014, 6.264], [5.057, 3.62, 8.015], [6.644, 3.767, 10.038], [7.717, 6.801, 5.785], [5.443, 2.107, 5.922], [2.614, 6.814, 5.431], [1.752, 9.341, 5.897], [1.996, 7.339, 9.988], [5.653, 4.68, 9.079], [9.348, 0.839, 7.24], [1.266, 7.563, 7.624], [7.269, 6.661, 16.584], [9.539, 5.99, 7.229], [3.376, 6.123, 7.849], [3.649, 8.431, 12.564], [8.797, 5.787, 10.47], [9.103, 8.836, 6.37], [4.237, 9.936, 12.099], [0.204, 1.822, 9.324], [10.342, 3.314, 7.269], [9.956, 0.611, 11.463], [7.648, 3.251, 11.307], [9.23, 7.217, 6.185], [3.03, 2.039, 11.338], [7.1, 7.75, 15.33], [4.601, 5.328, 10.139], [9.071, 4.729, 9.266], [10.478, 2.031, 10.906], [4.172, 0.146, 9.226], [2.503, 7.251, 12.73], [7.936, 5.119, 11.637], [8.023, 7.207, 10.02], [1.11, 8.018, 12.242], [0.592, 7.645, 10.752], [7.96, 9.428, 8.465], [1.455, 2.401, 11.468], [7.951, 9.495, 11.149], [6.523, 4.466, 5.973], [3.907, 4.44, 5.836], [3.986, 0.092, 6.082], [8.54, 8.759, 9.824], [1.427, 7.761, 6.007], [8.323, 10.082, 7.038], [5.322, 5.492, 12.71], [2.859, 5.879, 11.955], [5.176, 6.732, 6.074], [1.083, 5.178, 8.66], [6.45, 5.825, 8.191], [5.37, 0.556, 8.221], [5.736, 4.254, 17.484], [8.08, 8.966, 15.658], [7.115, 4.797, 20.765], [0.019, 9.163, 16.913], [7.022, 7.486, 18.551], [3.219, 6.747, 16.802], [7.116, 8.578, 22.144], [0.12, 7.331, 20.563], [3.615, 4.803, 20.775], [5.366, 5.913, 21.049], [3.613, 8.581, 22.15], [1.75, 0.986, 18.891], [5.366, 0.669, 21.057], [0.115, 4.802, 20.775], [8.865, 2.032, 22.537], [5.494, 5.913, 18.783], [1.864, 2.037, 22.544], [3.615, 3.333, 22.168], [5.365, 2.034, 22.535], [-0.001, 7.757, 18.444], [8.967, 5.15, 16.916], [1.812, 8.813, 18.625], [1.865, 9.729, 22.581], [1.865, 4.481, 22.588], [0.018, 3.856, 17.059], [9.082, 0.98, 18.885], [8.862, 4.477, 22.586], [0.118, 10.056, 20.765], [3.608, 2.084, 20.582], [5.94, 4.11, 15.427], [1.864, 7.286, 22.528], [3.016, 1.405, 16.686], [7.114, 2.079, 20.579], [5.321, 2.568, 18.342], [0.117, 1.128, 16.732], [2.019, 9.434, 15.133], [8.726, 4.614, 14.958], [6.984, 4.846, 13.968], [3.714, 9.278, 17.035], [3.603, 7.332, 20.564], [8.866, 10.424, 17.163], [0.117, 8.579, 22.149], [5.367, 9.725, 22.576], [1.865, 0.675, 21.062], [7.115, 10.052, 20.758], [8.595, 8.757, 18.486], [5.537, 8.094, 15.054], [3.614, 10.056, 20.765], [3.55, 8.146, 15.42], [0.115, 3.332, 22.169], [1.865, 10.275, 17.026], [8.866, 7.282, 22.516], [0.142, 2.244, 18.463], [8.865, 5.913, 21.048], [1.865, 5.919, 21.053], [3.587, 7.82, 18.515], [5.464, 8.596, 18.695], [5.368, 4.479, 22.587], [7.682, 4.011, 17.737], [1.839, 6.28, 18.954], [5.363, 7.285, 22.515], [0.117, 2.084, 20.582], [7.115, 3.33, 22.165], [1.734, 3.585, 18.804], [7.931, 1.255, 16.116], [8.864, 9.722, 22.574], [3.59, 4.156, 17.189], [3.356, 2.411, 18.316], [8.867, 0.669, 21.058], [7.564, 6.93, 13.982], [7.114, 7.326, 20.561], [1.817, 5.078, 17.419], [0.205, 6.489, 16.796], [9.578, 2.29, 14.777], [7.083, 3.172, 12.879], [-0.026, 8.072, 14.785], [8.947, 6.216, 18.821], [2.302, 6.905, 14.266], [6.19, 1.224, 14.574], [6.3, 7.76, 12.127]]}, "run_times": ["melt and quench of 2 cells with the learned potential PET-MAD, 64 runs (152 atoms): 2,214 to 6,472 s each on 4 vCPUs (AMD EPYC, Intel Xeon).", "r²SCAN relaxation, 128 runs (152 atoms): 79 to 532 s each on 16 vCPUs (AMD EPYC, Intel Xeon).", "HSE06 single point, 4 runs (152 atoms): 392 to 471 s each on 16 vCPUs (AMD EPYC)."]}